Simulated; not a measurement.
{"formula": "K2GeTeO6", "space_group": "R3", "property": "refractive index and optical absorption", "method": {"name": "r²SCAN by independent particles, moved to HSE06's gap, without excitons, local fields, phonons or spin–orbit coupling", "program": "dft", "known_error": "In our tests on 54 crystals with direct gaps over 1.2 eV, it missed the refractive index measured below the gap by 3% on average, while Abbe numbers were about a quarter too high, and absorption near the edge was often only half the measured."}, "notes": ["If p, d or f levels of Te form a band edge, spin–orbit coupling mixes them, which can brighten a weak or forbidden transition, though not one that parity forbids, and can shrink the spread between polarisations.", "The remaining notes are on the crystal's structure and ground state.", "The gap in r²SCAN is typically 20 to 30% too narrow, by our tests."], "values": {"refractive_index_at_long_wavelengths": 1.74, "electronic_permittivity": 3.04, "refractive_index_at_589_nm": 1.77, "refractive_index_at_589_nm_by_polarisation": {"across c": 1.78, "along c": 1.74}, "birefringence_at_long_wavelengths": 0.039, "birefringence_at_589_nm": 0.043, "abbe_number": 46, "onset_of_direct_absorption_at_1_per_μm_eV": 5.38, "onset_above_band_gap_eV": 0.59, "onset_of_direct_absorption_at_10_per_μm_eV": 5.62, "direct_absorption_at_589_nm_per_μm": 0, "efficiency_of_an_ideal_solar_cell_0.5_μm_thick_by_direct_absorption_percent": 0.0}, "structure": {"cell": {"a": 5.188, "c": 18.339}, "sites": [["K", "3a", 0, 0, 0], ["K", "3a", 0, 0, 0.2852], ["Ge", "3a", 0, 0, 0.4776], ["Te", "3a", 0, 0, 0.8069], ["O", "9b", 0.0065, 0.3999, 0.0821], ["O", "9b", 0.0633, 0.7301, 0.5351]], "relaxed_in": "r²SCAN", "starting_structure": "a calculated one, made by putting other elements into a structure from the Materials Project or the Crystallography Open Database and relaxing it with the learned potential PET-OMat"}, "ground_state": {"method": "r²SCAN", "program": "dft", "energy_above_hull_meV_per_atom": 0, "magnetic_order": "none"}, "notes_on_the_results": {"notes": ["Every transition is moved up by 1.10 eV, which makes the least direct gap 4.96 eV, as in HSE06. The band gap in HSE06 is 4.78 eV, and without phonons nothing is absorbed between the two.", "The transition across r²SCAN's least direct gap, at Γ, is forbidden or nearly so: its Kane energy 2|p|²/m is under 0.01 eV. The first transition at that point whose mean Kane energy is 1 eV or more lies 0.45 eV higher.", "Direct absorption that is under 1 per μm, but can still matter in a thick piece, begins at the least direct gap of 4.96 eV.", "Some polarisation reaches 1 per μm at 5.34 eV, and at 5.45 eV all of them do, a spread of 0.11 eV. By axis, it is first reached at 5.34 eV across c and 5.45 eV along c.", "Up to 12 eV, the mean ε₂, smoothed by 0.1 eV, has peaks of 2.0 at 6.4 eV, 2.5 at 9.2 eV, 5.2 at 10.4 eV and 5.4 at 11.3 eV.", "The onsets share the error of HSE06's gap. In our tests on crystals other than halides to which it gave 4 to 6 eV, HSE06 missed 14 measured band gaps by 0.4 eV on average, nearly always too narrow, and 28 edges of absorption by as much, either way."]}, "run_times": {"this_property": ["HSE06 single point with band energies (10 atoms, 49 k-points, bands at 5 k-points): 13 s on 16 vCPUs (AMD EPYC).", "r²SCAN single point with independent-particle optics (10 atoms, 196 k-points, 73 bands, k·p interpolation between the k-points): 61 s on 4 vCPUs (Intel Xeon).", "r²SCAN single point with independent-particle optics (10 atoms, 196 k-points, 1 k-point for the optics, 18 empty bands): 37 s on 4 vCPUs (Intel Xeon).", "Together these used 10 vCPU-minutes."]}}